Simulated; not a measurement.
{"series": "Ions by the loss of X from Cu(CO)X, in the gas", "what_changes": "the ligand X", "about": "These values are gathered from the members' own records, and the series may have further members that aren't given here. A pair of members is compared in the methods that have both. The methods disagree on it if two put it in opposite orders, each by more than any stated margin, and it's otherwise too close to tell if one is within that margin. Signs are counted likewise. A percentage is null where the mean size is within the margin. Agreement between methods doesn't show that they're right.", "quantities": [{"quantity": "the threshold at 0 K of dissociative attachment, with the electron on what is lost, in eV", "methods_and_checks": ["A threshold is the least energy that an electron has to bring for the parts at rest, with no barrier or resonance calculated, and a negative one means that the step gives out energy. Single points in PySCF, in a triple-zeta basis with diffuse functions (quadruple zeta for CCSD(T)), on ωB97X-D3(BJ) structures, with a shared spin–orbit shift and, unless the value is vertical, zero-point energy. A member may never have been made. Each ion has the lowest form that any start reached. Other isomers weren't searched for, and may lie lower. Thresholds of attachment aren't checked against measurements."], "members": [{"member": "e⁻ + CuCp(CO) → Cu(CO) + Cp⁻ (X = Cp)", "note": "ωB97M-V is 0.46 eV from CCSD(T) for this value, so the main value is unsure.", "ωB97M-V": 2.03, "PBE0-D3(BJ)": 1.95, "r²SCAN-D4": 2.2, "B2GP-PLYP-D3(BJ)": 2.27, "CCSD(T)": 2.49}, {"member": "e⁻ + CuCl(CO) → Cu(CO) + Cl⁻ (X = Cl)", "ωB97M-V": 1.48, "PBE0-D3(BJ)": 1.38, "r²SCAN-D4": 1.51, "B2GP-PLYP-D3(BJ)": 1.6, "CCSD(T)": 1.68}, {"member": "e⁻ + Cu(acac)(CO) → Cu(CO) + acac⁻ (X = acac, acetylacetonato)", "ωB97M-V": 1.77, "PBE0-D3(BJ)": 1.65, "r²SCAN-D4": 1.89, "B2GP-PLYP-D3(BJ)": 1.99}, {"member": "e⁻ + Cu(nacnac)(CO) → Cu(CO) + nacnac⁻ (X = nacnac, N,N'-dimethyl-2,4-pentanediiminato)", "ωB97M-V": 2.69, "PBE0-D3(BJ)": 2.66, "r²SCAN-D4": 2.92, "B2GP-PLYP-D3(BJ)": 3.1}], "agreement": {"margin": 0.05, "all methods": {"on_each_member's_sign": {"agree": 4, "disagree": 0}, "on_each_pair's_order": {"agree": 6, "disagree": 0}}, "PBE0-D3(BJ) against ωB97M-V": {"on_each_member's_sign": {"agree": 4, "disagree": 0}, "on_each_pair's_order": {"agree": 6, "disagree": 0}, "mean_difference": -0.0825, "mean_absolute_difference_as_percent_of_the_mean_size": 4.1, "mean_absolute_difference_in_changes_between_members_as_percent_of_their_mean_size": 7.5}, "r²SCAN-D4 against ωB97M-V": {"on_each_member's_sign": {"agree": 4, "disagree": 0}, "on_each_pair's_order": {"agree": 6, "disagree": 0}, "mean_difference": 0.138, "mean_absolute_difference_as_percent_of_the_mean_size": 6.9, "mean_absolute_difference_in_changes_between_members_as_percent_of_their_mean_size": 16.7}, "B2GP-PLYP-D3(BJ) against ωB97M-V": {"on_each_member's_sign": {"agree": 4, "disagree": 0}, "on_each_pair's_order": {"agree": 6, "disagree": 0}, "mean_difference": 0.248, "mean_absolute_difference_as_percent_of_the_mean_size": 12.4, "mean_absolute_difference_in_changes_between_members_as_percent_of_their_mean_size": 22.9}, "CCSD(T) against ωB97M-V": {"on_each_member's_sign": {"agree": 2, "disagree": 0}, "on_each_pair's_order": {"agree": 1, "disagree": 0}, "mean_difference": 0.33, "mean_absolute_difference_as_percent_of_the_mean_size": 18.8, "mean_absolute_difference_in_changes_between_members_as_percent_of_their_mean_size": 47.3}}}, {"quantity": "the threshold at 0 K of dissociative ionisation, in eV", "methods_and_checks": ["A threshold is the least energy that an electron has to bring for the parts at rest, with no barrier or resonance calculated, and a negative one means that the step gives out energy. Single points in PySCF, in a triple-zeta basis with diffuse functions (quadruple zeta for CCSD(T)), on ωB97X-D3(BJ) structures, with a shared spin–orbit shift and, unless the value is vertical, zero-point energy. A member may never have been made. Each ion has the lowest form that any start reached. Other isomers weren't searched for, and may lie lower. The check that follows covers only the members that are marked as within it. On 16 measured thresholds of dissociative ionisation (of halomethanes, three hydrides and three carbonyls), ωB97M-V is off by a mean of 0.25 eV (2.1%), which passes the limit of 3% that was set beforehand, as do its trends."], "members": [{"member": "e⁻ + CuCp(CO) → Cu(CO)⁺ + Cp + 2 e⁻ (X = Cp)", "note": "ωB97M-V is 0.52 eV from CCSD(T) for this value, so the main value is unsure. CCSD(T) is unsure, since its triples move it by 0.72 eV for this value.", "ωB97M-V": 10.25, "PBE0-D3(BJ)": 10.43, "r²SCAN-D4": 10.96, "B2GP-PLYP-D3(BJ)": 10.67, "CCSD(T)": 10.77}, {"member": "e⁻ + CuCl(CO) → Cu(CO)⁺ + Cl + 2 e⁻ (X = Cl)", "ωB97M-V": 11.5, "PBE0-D3(BJ)": 11.65, "r²SCAN-D4": 12.15, "B2GP-PLYP-D3(BJ)": 11.67, "CCSD(T)": 11.67}, {"member": "e⁻ + Cu(acac)(CO) → Cu(CO)⁺ + acac + 2 e⁻ (X = acac, acetylacetonato)", "ωB97M-V": 10.92, "PBE0-D3(BJ)": 11.08, "r²SCAN-D4": 11.67, "B2GP-PLYP-D3(BJ)": 11.37}, {"member": "e⁻ + Cu(nacnac)(CO) → Cu(CO)⁺ + nacnac + 2 e⁻ (X = nacnac, N,N'-dimethyl-2,4-pentanediiminato)", "note": "In the reference determinant of B2GP-PLYP-D3(BJ), nacnac is a mixture of spins (⟨S²⟩ is 0.94, against 0.75 for a pure doublet), which makes B2GP-PLYP-D3(BJ) less sure.", "ωB97M-V": 10.83, "PBE0-D3(BJ)": 11.05, "r²SCAN-D4": 11.66, "B2GP-PLYP-D3(BJ)": 11.52}], "agreement": {"margin": 0.05, "all methods": {"on_each_member's_sign": {"agree": 4, "disagree": 0}, "on_each_pair's_order": {"agree": 5, "disagree": 1}}, "PBE0-D3(BJ) against ωB97M-V": {"on_each_member's_sign": {"agree": 4, "disagree": 0}, "on_each_pair's_order": {"agree": 5, "disagree": 0, "too_close_to_tell": 1}, "mean_difference": 0.178, "mean_absolute_difference_as_percent_of_the_mean_size": 1.6, "mean_absolute_difference_in_changes_between_members_as_percent_of_their_mean_size": 6.0}, "r²SCAN-D4 against ωB97M-V": {"on_each_member's_sign": {"agree": 4, "disagree": 0}, "on_each_pair's_order": {"agree": 5, "disagree": 0, "too_close_to_tell": 1}, "mean_difference": 0.735, "mean_absolute_difference_as_percent_of_the_mean_size": 6.8, "mean_absolute_difference_in_changes_between_members_as_percent_of_their_mean_size": 15.1}, "B2GP-PLYP-D3(BJ) against ωB97M-V": {"on_each_member's_sign": {"agree": 4, "disagree": 0}, "on_each_pair's_order": {"agree": 5, "disagree": 1}, "mean_difference": 0.432, "mean_absolute_difference_as_percent_of_the_mean_size": 4.0, "mean_absolute_difference_in_changes_between_members_as_percent_of_their_mean_size": 41.4}, "CCSD(T) against ωB97M-V": {"on_each_member's_sign": {"agree": 2, "disagree": 0}, "on_each_pair's_order": {"agree": 1, "disagree": 0}, "mean_difference": 0.345, "mean_absolute_difference_as_percent_of_the_mean_size": 3.2, "mean_absolute_difference_in_changes_between_members_as_percent_of_their_mean_size": 28.0}}}, {"quantity": "the threshold at 0 K of dissociative attachment, with the electron on what remains, in eV", "methods_and_checks": ["A threshold is the least energy that an electron has to bring for the parts at rest, with no barrier or resonance calculated, and a negative one means that the step gives out energy. Single points in PySCF, in a triple-zeta basis with diffuse functions (quadruple zeta for CCSD(T)), on ωB97X-D3(BJ) structures, with a shared spin–orbit shift and, unless the value is vertical, zero-point energy. A member may never have been made. Each ion has the lowest form that any start reached. Other isomers weren't searched for, and may lie lower. Thresholds of attachment aren't checked against measurements."], "members": [{"member": "e⁻ + CuCp(CO) → Cu(CO)⁻ (as loosely held pieces) + Cp (X = Cp)", "note": "Cu(CO)⁻ has 1 stretched or broken Cu–C bond (3.70 Å). Without the long bond, its pieces are Cu (Hirshfeld charge -0.89) and CO (Hirshfeld charge -0.11). So this value isn't comparable with an intact ion's. The methods disagree on the spin of Cu(CO)⁻: the triplet is lower in r²SCAN-D4, by up to 0.06 eV. The relaxed Cu(CO)⁻ is taken as the singlet in every method. ωB97M-V is 0.44 eV from CCSD(T) for this value, so the main value is unsure.", "ωB97M-V": 2.99, "PBE0-D3(BJ)": 3.03, "r²SCAN-D4": 3.45, "B2GP-PLYP-D3(BJ)": 3.43, "CCSD(T)": 3.43}, {"member": "e⁻ + CuCl(CO) → Cu(CO)⁻ (as loosely held pieces) + Cl (X = Cl)", "note": "Cu(CO)⁻ has 1 stretched or broken Cu–C bond (3.70 Å). Without the long bond, its pieces are Cu (Hirshfeld charge -0.89) and CO (Hirshfeld charge -0.11). So this value isn't comparable with an intact ion's. The methods disagree on the spin of Cu(CO)⁻: the triplet is lower in r²SCAN-D4, by up to 0.06 eV. The relaxed Cu(CO)⁻ is taken as the singlet in every method.", "ωB97M-V": 4.25, "PBE0-D3(BJ)": 4.25, "r²SCAN-D4": 4.65, "B2GP-PLYP-D3(BJ)": 4.44, "CCSD(T)": 4.33}, {"member": "e⁻ + Cu(acac)(CO) → Cu(CO)⁻ (as loosely held pieces) + acac (X = acac, acetylacetonato)", "note": "Cu(CO)⁻ has 1 stretched or broken Cu–C bond (3.70 Å). Without the long bond, its pieces are Cu (Hirshfeld charge -0.89) and CO (Hirshfeld charge -0.11). So this value isn't comparable with an intact ion's. The methods disagree on the spin of Cu(CO)⁻: the triplet is lower in r²SCAN-D4, by up to 0.06 eV. The relaxed Cu(CO)⁻ is taken as the singlet in every method.", "ωB97M-V": 3.66, "PBE0-D3(BJ)": 3.68, "r²SCAN-D4": 4.16, "B2GP-PLYP-D3(BJ)": 4.13}, {"member": "e⁻ + Cu(nacnac)(CO) → Cu(CO)⁻ (as loosely held pieces) + nacnac (X = nacnac, N,N'-dimethyl-2,4-pentanediiminato)", "note": "Cu(CO)⁻ has 1 stretched or broken Cu–C bond (3.70 Å). Without the long bond, its pieces are Cu (Hirshfeld charge -0.89) and CO (Hirshfeld charge -0.11). So this value isn't comparable with an intact ion's. The methods disagree on the spin of Cu(CO)⁻: the triplet is lower in r²SCAN-D4, by up to 0.06 eV. The relaxed Cu(CO)⁻ is taken as the singlet in every method. In the reference determinant of B2GP-PLYP-D3(BJ), nacnac is a mixture of spins (⟨S²⟩ is 0.94, against 0.75 for a pure doublet), which makes B2GP-PLYP-D3(BJ) less sure.", "ωB97M-V": 3.57, "PBE0-D3(BJ)": 3.66, "r²SCAN-D4": 4.15, "B2GP-PLYP-D3(BJ)": 4.28}], "agreement": {"margin": 0.05, "all methods": {"on_each_member's_sign": {"agree": 4, "disagree": 0}, "on_each_pair's_order": {"agree": 5, "disagree": 1}}, "PBE0-D3(BJ) against ωB97M-V": {"on_each_member's_sign": {"agree": 4, "disagree": 0}, "on_each_pair's_order": {"agree": 5, "disagree": 0, "too_close_to_tell": 1}, "mean_difference": 0.0375, "mean_absolute_difference_as_percent_of_the_mean_size": 1.0, "mean_absolute_difference_in_changes_between_members_as_percent_of_their_mean_size": 7.5}, "r²SCAN-D4 against ωB97M-V": {"on_each_member's_sign": {"agree": 4, "disagree": 0}, "on_each_pair's_order": {"agree": 5, "disagree": 0, "too_close_to_tell": 1}, "mean_difference": 0.485, "mean_absolute_difference_as_percent_of_the_mean_size": 13.4, "mean_absolute_difference_in_changes_between_members_as_percent_of_their_mean_size": 15.0}, "B2GP-PLYP-D3(BJ) against ωB97M-V": {"on_each_member's_sign": {"agree": 4, "disagree": 0}, "on_each_pair's_order": {"agree": 5, "disagree": 1}, "mean_difference": 0.453, "mean_absolute_difference_as_percent_of_the_mean_size": 12.5, "mean_absolute_difference_in_changes_between_members_as_percent_of_their_mean_size": 41.1}, "CCSD(T) against ωB97M-V": {"on_each_member's_sign": {"agree": 2, "disagree": 0}, "on_each_pair's_order": {"agree": 1, "disagree": 0}, "mean_difference": 0.26, "mean_absolute_difference_as_percent_of_the_mean_size": 7.2, "mean_absolute_difference_in_changes_between_members_as_percent_of_their_mean_size": 28.6}}}]}